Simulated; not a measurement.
{"formula": "Zr4Mo3", "space_group": "P6/mmm", "property": "Bader charges", "method": {"name": "r²SCAN, with Bader's analysis of the density", "program": "our DFT code", "known_error": "In our tests on over 100 crystals, our DFT code's and VASP's mean charges of an element differed by 0.01 e in the median, and by about 0.3 e at most, in perchlorates, where our DFT code's match a calculation with all the electrons."}, "notes": ["Sites are numbered by element in the order of the structure's list, and are given only where an element's atoms differ by 0.05 e or more.", "A Bader charge is not an oxidation state: in a salt it's usually smaller, and in an alloy it also counts how the atoms share the space.", "Our own script averages the atoms' charges, and gives any maximum of the density on a bond between two like atoms of a non-metal or metalloid to those atoms.", "Electrons between the atoms, as in an electride, count as an atom's unless the density has a maximum there."], "values": {"mean_charges_e": {"Zr": 0.72, "Mo": -0.96}, "charges_of_unlike_sites_e": {"Zr1": 0.76, "Zr2": 0.69}, "mean_basin_volumes_Å3": {"Zr": 18.0, "Mo": 21.7}}, "structure": {"cell": {"a": 5.23, "c": 5.79}, "sites": [["Zr", "2c", "1/3", "2/3", 0], ["Zr", "2e", 0, 0, 0.2371], ["Mo", "3g", 0.5, 0, 0.5]], "relaxed_in": "r²SCAN", "starting_structure": "a calculated one from the Alexandria database"}, "ground_state": {"method": "r²SCAN", "program": "our DFT code", "energy_above_hull_meV_per_atom": 43, "magnetic_order": "none"}, "run_times": {"this_property": ["Our DFT code, r²SCAN single point with Bader charges (7 atoms, 900 k-points): 18 s on 4 vCPUs (AMD EPYC)."]}}